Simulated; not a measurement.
{"material": "amorphous SiO₂/largely crystalline HfO₂ with an oxide layer of 75% P and 25% In", "family": "dipole layers between amorphous silica and largely crystalline hafnia", "design": {"dopant": "P", "codopant": "In", "share": 25}, "added_cations_1e14_per_cm2": {"In": 1.81, "P": 5.44}, "method": "Learned potentials made this structure. NEP89 quenched the two films, and PET-MAD relaxed them, and then, with every mass set to 25 u, melted the middle of the stack at 5000 K, held it at 3200 K for 4.5 ps, cooled it to 1400 K in 9 ps and then to 100 K, and relaxed it. r²SCAN at 500 eV (PAW, Γ point, dipole correction) then relaxed it for up to 12 steps, towards 0.12 eV/Å. Atoms tagged 0 stayed where the potentials put them, and those tagged 2 moved as one body. The undoped stacks' and crystalline oxides' values were calculated beforehand in the DFT code, with the same PAW files. A threshold shift is the vacuum step of a blank, which is the same stack with a layer of HfO₂, less this stack's. In trials with P alone, no chain of bonds joined the silica to the hafnia in 3 of 16 cells. The shift of such a cell is that of two separate faces with the oxide between them, and not of a bonded gate stack.", "check_against_measurements": "This method missed its check: for six elements, differences between mean shifts were 0.32 V off, where 0.25 was allowed and predicting no change gives 0.44. That supports a large change's direction, and not its size. The other quantities are unchecked. No measured shift was compared for In. No measured shift was compared for P.", "limits": "There is no silicon channel, gate metal or fixed charge, and the layer was put at the interface by hand. The potentials have no explicit long-range electrostatics. PET-MAD's energies favour large dipoles more than r²SCAN's do, so it probably exaggerates differences between layers. The slab's free faces can set its gap. The melt's height is fixed by an assumed volume for each oxide, which the added thickness mostly repeats.", "note": "This is one small glass. Its step scatters from glass to glass by 0.6 to 1.2 V, depending on the layer, so only the mean of many is a prediction. A state's shares are as the DFT code divides it among the atoms, and another division would give other shares.", "zero_of_the_shifts": "The blank only adds HfO₂ to HfO₂, which should shift nothing, yet its vacuum step lies 0.26 ± 0.05 V from that of the stack with no layer, for an unknown cause. So the zero of these shifts is unsure by about that much, and those from the blank were mostly more negative than the measured ones.", "threshold_shift_of_all_cells_V": {"mean": -0.354, "standard_error": 0.098, "cells": 124, "mean_from_the_stack_with_no_layer": -0.081}, "r2SCAN": {"vacuum_step_hafnia_less_silica_eV": -1.552, "slab_gap_eV": 4.055, "highest_filled_state_shares": {"Si": 0.0, "O": 0.96, "Hf": 0.0, "P": 0.02, "In": 0.02}, "lowest_empty_state_shares": {"Si": 0.0, "O": 0.5, "Hf": 0.2, "P": 0.02, "In": 0.27}, "threshold_shift_V": -0.54, "largest_force_left_eV_per_angstrom": 0.085, "dopants": {"In": {"effective_coordination_number": 5.31, "oxygen_bond_angstrom": 2.166, "share_of_its_oxygens_on_Si": 0.0, "share_of_its_oxygens_on_Hf": 0.7}, "P": {"effective_coordination_number": 3.93, "oxygen_bond_angstrom": 1.536, "share_of_its_oxygens_on_Si": 0.17, "share_of_its_oxygens_on_Hf": 0.65}}, "Si_O_Si_bridges": 44, "oxygens_on_one_Si": 8, "O_O_bonds": 0}, "structure_from_the_learned_potentials": {"cell_angstrom": [10.5, 10.5, 30.0], "elements": "Si O Si Si Si O O O O Si O O Si O O O O O Si O O Si O O Si Si O Si O Si O O O O Si O O Si O Si O O O Si Si O Si Si Si O Si O O O Si O O O O O O O O Si O O O O O Si O O O Hf Hf Hf Hf Hf Hf O Hf O Hf O O O O O Hf Hf O O O O Hf O O O Hf O O O O O Hf O O O O Hf Hf Hf Hf O O O O O O O O Hf O Hf O O O Hf O O O O Hf O O O O Hf O Hf O O Hf O P O O O O O O O P O P O O O P O O O O P O O P O In In", "tags": "11110110001110111110001100100110001001000111100100111100011001000011011112122121111121212221122221111212121121221211221111211221112211222222122211111111111111111111111111", "positions_angstrom": [[9.344, 8.376, 11.454], [9.729, 9.944, 11.602], [5.558, 7.802, 13.972], [2.712, 7.96, 9.318], [8.864, 7.868, 6.37], [9.986, 2.034, 11.848], [2.383, 7.899, 10.9], [5.533, 2.681, 6.708], [7.373, 4.471, 6.068], [2.384, 2.802, 8.924], [6.017, 9.299, 14.455], [9.236, 3.988, 10.324], [4.886, 3.903, 11.516], [10.433, 10.126, 8.599], [3.36, 9.433, 9.204], [8.724, 1.182, 9.79], [9.915, 7.526, 10.139], [3.26, 1.632, 9.674], [8.39, 7.418, 9.452], [9.747, 3.645, 5.419], [7.304, 3.575, 8.512], [9.928, 2.061, 5.799], [4.392, 8.054, 12.838], [9.817, 7.715, 12.876], [4.35, 5.27, 8.828], [6.373, 3.944, 7.218], [2.847, 5.996, 12.474], [0.784, 9.171, 7.587], [3.167, 4.187, 8.709], [2.285, 4.519, 12.517], [0.818, 4.351, 11.891], [6.188, 0.344, 5.689], [8.029, 0.079, 7.534], [1.421, 7.861, 8.272], [0.027, 3.291, 10.964], [2.064, 2.247, 7.46], [4.922, 0.519, 8.042], [5.923, 1.049, 11.8], [10.311, 8.581, 6.45], [8.949, 4.845, 6.201], [3.718, 6.763, 8.907], [7.008, 1.107, 15.045], [6.835, 6.942, 13.472], [8.477, 4.555, 9.048], [4.17, 0.306, 9.437], [1.906, 10.106, 6.903], [2.13, 1.106, 6.327], [8.976, 0.852, 11.357], [5.07, 1.144, 6.542], [5.334, 5.141, 7.559], [2.903, 7.601, 12.402], [1.84, 8.259, 13.42], [5.187, 0.117, 10.695], [7.787, 5.928, 9.538], [7.746, 10.481, 5.929], [3.649, 1.097, 5.743], [9.071, 6.394, 5.696], [5.063, 4.902, 10.252], [5.721, 2.556, 11.272], [9.815, 1.931, 7.428], [0.899, 1.515, 5.328], [5.208, 0.812, 13.269], [9.45, 4.824, 7.758], [9.256, 0.728, 8.367], [8.181, 7.773, 7.856], [7.981, 8.925, 5.489], [3.3, 3.533, 11.763], [7.504, 0.789, 12.018], [8.751, 1.072, 5.212], [0.424, 7.855, 14.091], [7.815, 8.332, 10.722], [1.016, 2.903, 9.757], [6.708, 0.508, 19.212], [6.968, 9.153, 24.359], [6.441, 5.157, 14.335], [8.718, 6.568, 23.26], [5.215, 1.317, 23.258], [3.466, 5.471, 20.536], [5.215, 6.566, 23.261], [0.737, 6.301, 14.714], [6.873, 5.444, 20.655], [5.799, 4.501, 16.084], [0.547, 9.569, 17.144], [4.88, 2.353, 18.604], [1.714, 10.448, 24.729], [0.044, 3.449, 19.044], [10.47, 5.16, 22.781], [5.729, 3.88, 20.653], [10.467, 9.155, 24.36], [1.715, 6.567, 23.265], [10.463, 10.409, 22.776], [1.748, 0.785, 21.066], [6.906, 5.594, 18.642], [3.464, 10.404, 22.774], [10.466, 3.903, 24.362], [6.967, 2.43, 22.97], [1.714, 2.753, 24.785], [5.069, 9.1, 20.915], [5.523, 6.083, 17.186], [7.512, 2.707, 18.226], [8.37, 3.953, 20.503], [8.717, 8.004, 24.787], [1.569, 5.78, 21.094], [5.215, 10.445, 24.73], [6.888, 9.813, 20.712], [10.467, 7.686, 22.97], [4.104, 4.855, 18.405], [7.122, 7.358, 16.735], [8.714, 10.446, 24.734], [3.739, 0.025, 20.702], [8.717, 1.318, 23.26], [3.466, 9.153, 24.358], [10.364, 0.185, 20.488], [1.716, 8.007, 24.788], [7.368, 8.318, 19.068], [9.235, 8.426, 17.608], [6.968, 10.403, 22.774], [3.465, 7.679, 22.972], [5.304, 1.204, 21.167], [5.162, 6.415, 21.151], [4.772, 0.545, 15.823], [0.678, 2.325, 17.388], [10.466, 2.437, 22.967], [6.945, 2.371, 20.147], [8.791, 6.421, 21.132], [6.967, 7.68, 22.971], [8.713, 5.195, 24.732], [9.433, 7.789, 19.625], [8.574, 1.25, 21.082], [0.492, 8.975, 19.511], [5.216, 2.753, 24.784], [3.462, 5.152, 22.778], [10.309, 4.79, 20.561], [10.394, 0.747, 18.524], [6.964, 5.154, 22.776], [3.465, 2.43, 22.971], [5.214, 5.194, 24.734], [3.465, 3.902, 24.362], [8.718, 2.754, 24.787], [1.713, 1.319, 23.256], [5.346, 4.529, 12.909], [5.216, 8.004, 24.785], [6.966, 3.901, 24.36], [1.716, 5.196, 24.741], [8.944, 3.72, 15.191], [9.415, 2.605, 16.121], [9.951, 5.94, 18.954], [5.057, 6.753, 15.14], [8.603, 4.966, 16.04], [3.07, 3.49, 20.058], [10.196, 4.103, 14.281], [4.498, 7.786, 17.708], [0.937, 4.805, 14.972], [0.068, 8.783, 15.322], [3.702, 3.322, 18.647], [2.943, 7.204, 19.511], [3.294, 9.667, 18.926], [7.294, 9.857, 16.962], [7.658, 8.537, 17.511], [2.063, 8.253, 17.353], [7.839, 3.571, 14.173], [2.126, 4.245, 14.152], [0.995, 4.37, 16.391], [3.204, 8.213, 18.392], [8.864, 9.216, 20.931], [2.634, 2.8, 17.702], [5.759, 0.335, 14.679], [1.211, 0.714, 16.379], [6.354, 1.279, 17.179], [8.648, 4.42, 18.079]]}, "structure_after_r2SCAN": {"cell_angstrom": [10.5, 10.5, 30.0], "elements": "Si O Si Si Si O O O O Si O O Si O O O O O Si O O Si O O Si Si O Si O Si O O O O Si O O Si O Si O O O Si Si O Si Si Si O Si O O O Si O O O O O O O O Si O O O O O Si O O O Hf Hf Hf Hf Hf Hf O Hf O Hf O O O O O Hf Hf O O O O Hf O O O Hf O O O O O Hf O O O O Hf Hf Hf Hf O O O O O O O O Hf O Hf O O O Hf O O O O Hf O O O O Hf O Hf O O Hf O P O O O O O O O P O P O O O P O O O O P O O P O In In", "tags": "11110110001110111110001100100110001001000111100100111100011001000011011112122121111121212221122221111212121121221211221111211221112211222222122211111111111111111111111111", "positions_angstrom": [[9.221, 8.4, 11.415], [9.644, 9.952, 11.599], [5.262, 7.977, 13.906], [2.699, 7.95, 9.314], [8.864, 7.868, 6.37], [9.987, 2.042, 11.845], [2.218, 7.851, 10.851], [5.533, 2.681, 6.708], [7.373, 4.471, 6.068], [2.384, 2.802, 8.924], [5.623, 9.485, 14.405], [9.232, 3.996, 10.32], [4.879, 3.998, 11.534], [10.433, 10.126, 8.599], [3.366, 9.422, 9.264], [8.722, 1.201, 9.784], [9.847, 7.557, 10.125], [3.25, 1.631, 9.681], [8.336, 7.415, 9.437], [9.747, 3.645, 5.419], [7.304, 3.575, 8.512], [9.928, 2.061, 5.799], [4.153, 8.21, 12.726], [9.589, 7.687, 12.832], [4.35, 5.27, 8.828], [6.373, 3.944, 7.218], [2.724, 6.063, 12.569], [0.784, 9.171, 7.587], [3.167, 4.187, 8.709], [2.23, 4.563, 12.567], [0.801, 4.367, 11.872], [6.188, 0.344, 5.689], [8.029, 0.079, 7.534], [1.421, 7.861, 8.272], [0.023, 3.297, 10.953], [2.064, 2.247, 7.46], [4.922, 0.519, 8.042], [5.91, 1.167, 11.734], [10.311, 8.581, 6.45], [8.949, 4.845, 6.201], [3.718, 6.763, 8.907], [6.732, 1.2, 15.056], [6.618, 7.208, 13.49], [8.473, 4.557, 9.043], [4.167, 0.31, 9.435], [1.906, 10.106, 6.903], [2.13, 1.106, 6.327], [8.946, 0.888, 11.356], [5.07, 1.144, 6.542], [5.334, 5.141, 7.559], [2.683, 7.657, 12.378], [1.584, 8.326, 13.361], [5.235, 0.182, 10.648], [7.761, 5.919, 9.531], [7.746, 10.481, 5.929], [3.649, 1.097, 5.743], [9.071, 6.394, 5.696], [5.045, 4.967, 10.254], [5.725, 2.673, 11.214], [9.815, 1.931, 7.428], [0.899, 1.515, 5.328], [5.076, 1.014, 13.138], [9.45, 4.824, 7.758], [9.256, 0.728, 8.367], [8.181, 7.773, 7.856], [7.981, 8.925, 5.489], [3.305, 3.61, 11.852], [7.474, 0.876, 12.019], [8.751, 1.072, 5.212], [0.177, 7.898, 14.042], [7.715, 8.342, 10.668], [1.014, 2.906, 9.752], [6.19, 0.659, 19.095], [6.351, 9.302, 24.209], [6.342, 5.4, 14.341], [8.101, 6.718, 23.11], [4.598, 1.466, 23.108], [2.868, 5.611, 20.397], [4.598, 6.715, 23.112], [0.541, 6.366, 14.671], [6.284, 5.604, 20.509], [5.505, 4.637, 15.968], [0.007, 9.679, 17.05], [4.425, 2.532, 18.463], [1.097, 10.597, 24.579], [-0.478, 3.603, 18.94], [9.854, 5.309, 22.631], [5.161, 4.033, 20.513], [9.85, 9.304, 24.21], [1.098, 6.716, 23.115], [9.846, 10.558, 22.626], [1.141, 0.94, 20.92], [6.296, 5.679, 18.498], [2.847, 10.553, 22.624], [9.85, 4.052, 24.212], [6.35, 2.579, 22.82], [1.097, 2.902, 24.636], [4.47, 9.26, 20.786], [4.95, 6.17, 17.031], [7.049, 2.854, 18.105], [7.785, 4.106, 20.395], [8.1, 8.153, 24.637], [0.966, 5.928, 20.922], [4.598, 10.594, 24.581], [6.295, 9.947, 20.585], [9.85, 7.835, 22.82], [3.516, 4.962, 18.201], [6.658, 7.376, 16.651], [8.097, 10.595, 24.585], [3.141, 0.176, 20.559], [8.1, 1.467, 23.11], [2.85, 9.302, 24.208], [9.767, 0.319, 20.362], [1.099, 8.156, 24.638], [6.75, 8.375, 18.984], [8.595, 8.71, 17.508], [6.351, 10.552, 22.624], [2.848, 7.828, 22.823], [4.703, 1.358, 21.007], [4.56, 6.553, 21.003], [4.374, 0.866, 15.6], [0.174, 2.428, 17.333], [9.849, 2.586, 22.817], [6.388, 2.536, 20.022], [8.194, 6.586, 20.983], [6.35, 7.829, 22.821], [8.096, 5.344, 24.582], [8.843, 7.936, 19.492], [7.984, 1.395, 20.958], [-0.08, 9.105, 19.377], [4.599, 2.902, 24.634], [2.845, 5.301, 22.628], [9.695, 4.927, 20.403], [9.812, 0.894, 18.422], [6.347, 5.303, 22.626], [2.848, 2.579, 22.821], [4.597, 5.344, 24.584], [2.848, 4.051, 24.212], [8.101, 2.903, 24.638], [1.096, 1.468, 23.106], [5.354, 4.717, 12.862], [4.6, 8.153, 24.635], [6.349, 4.05, 24.21], [1.099, 5.345, 24.591], [8.663, 3.842, 14.983], [9.025, 2.785, 16.01], [9.295, 6.08, 18.768], [4.7, 6.884, 15.003], [8.245, 5.139, 15.755], [2.582, 3.612, 19.94], [9.982, 4.188, 14.168], [3.968, 7.925, 17.548], [0.701, 4.871, 14.927], [-0.308, 8.818, 15.236], [3.196, 3.433, 18.53], [2.432, 7.351, 19.374], [2.745, 9.809, 18.772], [6.425, 9.865, 16.909], [7.015, 8.626, 17.428], [1.526, 8.358, 17.23], [7.605, 3.665, 13.939], [1.938, 4.293, 14.193], [0.647, 4.466, 16.352], [2.681, 8.349, 18.245], [8.275, 9.355, 20.793], [2.144, 2.797, 17.645], [5.456, 0.529, 14.582], [0.688, 0.812, 16.309], [5.871, 1.445, 17.084], [8.047, 4.611, 17.841]]}, "run_times": ["melt and quench of 2 cells with the learned potential PET-MAD, 64 runs (170 atoms): 2,141 to 4,055 s each on 4 vCPUs (AMD EPYC, Intel Xeon).", "r²SCAN relaxation, 128 runs (170 atoms): 120 to 1,456 s each on 16 vCPUs (AMD EPYC, Intel Xeon).", "HSE06 single point, 4 runs (170 atoms): 403 to 1,291 s each on 16 vCPUs (AMD EPYC, Intel Xeon)."]}